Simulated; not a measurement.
{"title": "SiH₄(g) → SiH₃* + H*, at neighbouring atoms of two dimers in one row (bare Si and bare Si) on Si(001)-2×1", "sort": "dissociative adsorption", "process": "epitaxy on Si from the vapour, or its doping, pretreatment or contamination", "equation": "SiH₄(g) → SiH₃* + H*", "surface": "Si(001)-2×1: rows of dimers, eight to a cell. It is clean. The site is neighbouring atoms of two dimers in one row (Si and Si), which are bare. In the equation, * marks a group on the surface.", "molecules": ["silane"], "series": [{"series": "dissociative adsorption, as the site changes (reaction: SiH₄(g) → SiH₃* + H*; crystal: Si; face: (001)-2×1; cover of the other sites: none)", "what_changes": "the site", "here": "at neighbouring atoms of two dimers in one row (bare Si and bare Si)"}, {"series": "dissociative adsorption, as the reaction changes (crystal: Si; face: (001)-2×1; cover of the other sites: none; at neighbouring atoms of two dimers in one row (bare Si and bare Si))", "what_changes": "the reaction", "here": "SiH₄(g) → SiH₃* + H*"}, {"series": "dissociative adsorption, as the crystal changes (reaction: SiH₄(g) → SiH₃* + H*; face: (001)-2×1; cover of the other sites: none; site: neighbouring atoms of two dimers in one row)", "what_changes": "the crystal", "here": "Si, at neighbouring atoms of two dimers in one row (bare Si and bare Si)"}, {"series": "dissociative adsorption, as the cover of the other sites changes (reaction: SiH₄(g) → SiH₃* + H*; crystal: Si; face: (001)-2×1; at neighbouring atoms of two dimers in one row (bare Si and bare Si))", "what_changes": "the cover of the other sites", "here": "none"}, {"series": "dissociative adsorption, as the site's atoms change (reaction: SiH₄(g) → SiH₃* + H*; crystal: Si; face: (001)-2×1; cover of the other sites: none; site: neighbouring atoms of two dimers in one row)", "what_changes": "the site's atoms", "here": "at neighbouring atoms of two dimers in one row (bare Si and bare Si)"}], "method": {"slab": "The slab has 7 atomic layers, and was built at the bulk's r²SCAN+rVV10 lattice constants. Its lowest two layers are held, as is the underside's ending of H. The top's reconstruction and cover were chosen, and weren't tested against others. For this record DFT relaxed all but the 64 held atoms of the slab's 144 (Si₁₁₂H₃₂), in a periodic cell of 15.37 by 15.37 Å at 90° (2.36 nm²) that is 25 Å high.", "dft": "Plane-wave PAW DFT in our DFT code, with a cutoff of 510 eV (around which the plane waves fade out), the single k-point (0.25, 0.25), Gaussian smearing of 0.02 eV and a dipole correction. Each gas is one molecule in a box, at the same cutoff. Structures were converged on r²SCAN+rVV10's own forces, to 0.03 eV/Å unless a doubt says otherwise, by our optimiser, in which a learned potential only chooses the next point. Each energy is then a single point with a search for lower electronic states, magnetic ones included. The values in HSE06-D3(BJ), rev-vdW-DF2 and RPBE are such single points on r²SCAN+rVV10's structures, and not those methods' own minima or saddles. RPBE has no dispersion term, so can put a state that dispersion binds, as it does a large adsorbed molecule, far too high.", "search": "Paths were searched with the potential PET-MAD (PET-MAD-S 1.6, learned from r²SCAN without spin), with D3(BJ) added. From 2 choices of reacting atoms it relaxed 100 poses with the bonds half made, tried to climb from 8 of them to saddles, and drove the bonds from 10 other starts, and found 10 paths, repeats included. 3 of the lowest paths were then tried in DFT. The record gives one that runs downhill from the gas if there is one, and otherwise the lowest, preferring those without side reactions. Each saddle has a negative curvature in DFT, and was followed down on both sides. A lower path, or another reaction altogether, may exist. Any barrier between the gas and the path's start wasn't searched for in DFT.", "zero_point_terms": "They are harmonic, from the vibrations of 12 atoms at and around the reacting bonds, with all the others held. Each is for r²SCAN+rVV10's own states, and needn't suit a method whose value is between others.", "warnings": "The optimiser's points go through the program's interface for dynamics, which can warn of a trajectory's energy whenever the search jumps to an unrelated structure. A real change of electronic state at a given structure shows against its single point, and is then listed as a doubt."}, "known_errors": ["This sort of step missed our check against measurements. Against 3 measured activation energies of hydrides' and HCl's sticking on Si(001) and Ge(001), with zero-point terms added and the lowest of our mechanisms for each, r²SCAN+rVV10 was off by 0.33 eV on average (98% of their mean size), and too low in each. On the same structures the error was 0.26 eV (77%) in HSE06-D3(BJ), 0.21 eV (62%) in rev-vdW-DF2, 0.19 eV (57%) in RPBE. An apparent activation energy of sticking is only a rough measure of the saddle's energy from the gas.", "In 94 random steps of this kind, a second search with two to four times the tries found a path more than 0.1 eV lower, or one with no barrier, in 6, where barriers averaged 1.0 eV. Six slower ones hadn't ended, and neither search can find a mechanism that wasn't among its routes.", "On our structures, mostly of non-metals, VASP's single points repeated 133 of r²SCAN+rVV10's barriers to 0.008 eV on average (1% of their mean size), and 159 reaction energies to 0.012 eV (1%). A finer k-mesh moved such values by under 0.01 eV on average (under 1%), and by 0.17 eV at most.", "Energies are electronic ones, extrapolated to no smearing, with no zero-point, thermal or entropy terms and no spin–orbit coupling. They hold for this slab and coverage, and the slab's size wasn't varied for this case."], "doubts": ["Some of these results are doubtful; see the notes after them."], "reacting_bonds": {"site_and_mechanism": "SiH₃ goes to a surface Si atom and H to the other", "bonds_to_form": ["Si145–Si11", "H146–Si15"], "bonds_to_break": ["Si145–H146"]}, "outcome": "One saddle was found on the path.", "values": [{"quantity": "barrier", "definition": "The energy of the saddle less that of the path's start.", "eV": {"r²SCAN+rVV10": 0.42, "HSE06-D3(BJ)": 0.5, "rev-vdW-DF2": 0.4, "RPBE": 0.24}, "agreement": "The slab's 3 methods with dispersion span 0.10 eV, or 24% of r²SCAN+rVV10's value.", "zero_point_term_to_add_eV": {"r²SCAN+rVV10": -0.05}}, {"quantity": "saddle's energy from the gas", "definition": "The energy of the saddle less that of the reactants apart. It's negative where the saddle lies below the gas's level.", "eV": {"r²SCAN+rVV10": -0.01, "HSE06-D3(BJ)": -0.05, "rev-vdW-DF2": 0.02, "RPBE": 0.4}, "agreement": "The slab's 3 methods with dispersion lie on both sides of zero, and span 0.07 eV.", "zero_point_term_to_add_eV": {"r²SCAN+rVV10": -0.01}}, {"quantity": "reverse barrier", "definition": "The energy of the saddle less that of the path's end.", "eV": {"r²SCAN+rVV10": 2.13, "HSE06-D3(BJ)": 2.09, "rev-vdW-DF2": 1.75, "RPBE": 1.79}, "agreement": "The slab's 3 methods with dispersion span 0.38 eV, or 18% of r²SCAN+rVV10's value.", "zero_point_term_to_add_eV": {"r²SCAN+rVV10": -0.07}}, {"quantity": "largest rise", "definition": "Each method's own largest rise from one state to a later one, between the reactants and the products, among the states that it calculated. In r²SCAN+rVV10 it's from the path's start to the saddle.", "eV": {"r²SCAN+rVV10": 0.42, "HSE06-D3(BJ)": 0.5, "rev-vdW-DF2": 0.4, "RPBE": 0.4}, "agreement": "The slab's 3 methods with dispersion span 0.10 eV, or 24% of r²SCAN+rVV10's value.", "zero_point_term_to_add_eV": {"r²SCAN+rVV10": -0.05}}, {"quantity": "adsorption energy", "definition": "The energy of the path's start less that of the reactants apart. It's negative where the gas binds, before it reacts. Only places near the reacting sites were searched.", "eV": {"r²SCAN+rVV10": -0.43, "HSE06-D3(BJ)": -0.56, "rev-vdW-DF2": -0.39, "RPBE": 0.16}, "agreement": "The slab's 3 methods with dispersion agree on the sign, and span 0.17 eV, or 40% of r²SCAN+rVV10's value. RPBE, without dispersion, has the opposite sign to r²SCAN+rVV10.", "zero_point_term_to_add_eV": {"r²SCAN+rVV10": 0.04}}, {"quantity": "reaction energy", "definition": "The energy of the path's end less that of the reactants apart. It's negative where the step releases energy. The product is the minimum in which this path ends, relaxed again from a start with unpaired spins, and may not be the lowest.", "eV": {"r²SCAN+rVV10": -2.14, "HSE06-D3(BJ)": -2.14, "rev-vdW-DF2": -1.73, "RPBE": -1.39}, "agreement": "The slab's 3 methods with dispersion agree on the sign, and span 0.41 eV, or 19% of r²SCAN+rVV10's value. RPBE, without dispersion, has the same sign as r²SCAN+rVV10.", "zero_point_term_to_add_eV": {"r²SCAN+rVV10": 0.06}}], "rate_constants": {"about": "log₁₀ of rates in s⁻¹ over one saddle at one site, by harmonic transition-state theory. Each takes its method's energies, and r²SCAN+rVV10's quantum vibrations of the atoms that the zero-point terms cover, with those under 50 cm⁻¹ raised to that. The spread is that of the methods with dispersion. It isn't the whole error, since tunnelling, other paths, anharmonic motion and the other atoms' entropy are left out. None is given where a barrier is too low for the theory, or from a molecule that the method binds by under 3kT. They haven't been checked against measurements, and aren't rates of growth or etching.", "tables": [{"of": "From the gas over the saddle. It's for a free site and an ideal gas at 1 Torr, and holds while adsorbed molecules mostly desorb again. None is given where they would mostly fill the site.", "rates": [{"celsius": 400, "log10_per_second": {"r²SCAN+rVV10": 2.8, "HSE06-D3(BJ)": 3.1, "rev-vdW-DF2": 2.6, "RPBE": -0.3}, "spread_in_decades": 0.5}, {"celsius": 600, "log10_per_second": {"r²SCAN+rVV10": 2.9, "HSE06-D3(BJ)": 3.2, "rev-vdW-DF2": 2.7, "RPBE": 0.5}, "spread_in_decades": 0.5}, {"celsius": 800, "log10_per_second": {"r²SCAN+rVV10": 3.0, "HSE06-D3(BJ)": 3.2, "rev-vdW-DF2": 2.9, "RPBE": 1.1}, "spread_in_decades": 0.3}, {"celsius": 1000, "log10_per_second": {"r²SCAN+rVV10": 3.1, "HSE06-D3(BJ)": 3.3, "rev-vdW-DF2": 3.0, "RPBE": 1.5}, "spread_in_decades": 0.3}]}, {"of": "From the path's start over the saddle. The molecule can desorb instead, so this doesn't rank gases by how readily they react.", "rates": [{"celsius": 400, "log10_per_second": {"r²SCAN+rVV10": 9.6, "HSE06-D3(BJ)": 8.9, "rev-vdW-DF2": 9.7, "RPBE": null}, "spread_in_decades": 0.8}, {"celsius": 600, "log10_per_second": {"r²SCAN+rVV10": 10.2, "HSE06-D3(BJ)": 9.7, "rev-vdW-DF2": 10.3, "RPBE": null}, "spread_in_decades": 0.6}, {"celsius": 800, "log10_per_second": {"r²SCAN+rVV10": 10.7, "HSE06-D3(BJ)": 10.2, "rev-vdW-DF2": 10.7, "RPBE": null}, "spread_in_decades": 0.5}, {"celsius": 1000, "log10_per_second": {"r²SCAN+rVV10": 10.9, "HSE06-D3(BJ)": 10.6, "rev-vdW-DF2": 11.0, "RPBE": null}, "spread_in_decades": 0.4}]}, {"of": "Backwards from the path's end over the saddle.", "rates": [{"celsius": 400, "log10_per_second": {"r²SCAN+rVV10": -2.9, "HSE06-D3(BJ)": -2.6, "rev-vdW-DF2": -0.1, "RPBE": -0.4}, "spread_in_decades": 2.8}, {"celsius": 600, "log10_per_second": {"r²SCAN+rVV10": 0.7, "HSE06-D3(BJ)": 0.9, "rev-vdW-DF2": 2.9, "RPBE": 2.6}, "spread_in_decades": 2.2}, {"celsius": 800, "log10_per_second": {"r²SCAN+rVV10": 2.9, "HSE06-D3(BJ)": 3.1, "rev-vdW-DF2": 4.7, "RPBE": 4.5}, "spread_in_decades": 1.8}, {"celsius": 1000, "log10_per_second": {"r²SCAN+rVV10": 4.5, "HSE06-D3(BJ)": 4.6, "rev-vdW-DF2": 6.0, "RPBE": 5.8}, "spread_in_decades": 1.5}]}]}, "notes": ["HSE06-D3(BJ)'s values are less sure, since the program warned of the surface before the step, the path's start, the saddle and the path's end (dispersion reference change)."], "states": {"about": "All of these are r²SCAN+rVV10's, unless a key names another method. An atom's number is its place in the cell, and a bonded neighbour is any atom within about 1.3 times the sum of the covalent radii, which at a saddle can be a mere contact. Energies count from the surface before the step, with any arriving gas far away. An imaginary wavenumber is from DFT's curvature along a direction that the optimiser's model gave, so its size is a lower limit. Stiff vibrations are the harmonic ones above 1300 cm⁻¹, of the atoms around the reacting bonds alone. Bader's charges are left out where their basins were doubtful, and on a slab with covalent bonds between like atoms, where their signs can mislead. Löwdin's are on another scale, and are too positive by the electrons that their orbitals miss, as their mean shows. Atoms' moments are Hirshfeld's. A slab's gap and edges are those of the whole thin slab at its k-points, surface states and underside included, so they aren't the material's own. Those points omit Γ, so they can overstate even the slab's gap, and serve only to compare states. Where a molecule has no bound empty level, its LUMO is a state of its box. The dipole is the whole cell's, and is positive where its positive end is on top.", "in_order": [{"state": "the surface before the step", "is": "a minimum", "bonded_neighbours_Å": {"Si11": "Si12 2.34, Si23 2.39, Si27 2.39", "Si15": "Si27 2.33, Si31 2.33, Si16 2.34"}, "loewdin_charges_e": {"Si11": -0.12, "Si15": 0.24, "mean of all atoms": 0.04}, "gap_eV": {"r²SCAN+rVV10": 0.58, "HSE06-D3(BJ)": 0.96}, "band_edges_from_the_vacuum_eV": {"r²SCAN+rVV10": {"highest_filled": -5.34, "lowest_empty": -4.76}, "HSE06-D3(BJ)": {"highest_filled": -5.51, "lowest_empty": -4.55}}, "dipole_e_Å": -0.33}, {"state": "the arriving gas", "is": "a molecule of SiH₄", "lengths_Å": {"Si145–H146": 1.48}, "stiff_vibrations_per_cm": [2237, 2242, 2243, 2244], "bonded_neighbours_Å": {"Si145": "H148 1.48, H147 1.48, H146 1.48, H149 1.48", "H146": "Si145 1.48"}, "loewdin_charges_e": {"Si145": 0.56, "H146": -0.08, "mean of all atoms": 0.05}, "homo_lumo_gap_eV": {"r²SCAN+rVV10": 8.81, "HSE06-D3(BJ)": 9.0}}, {"state": "the path's start", "is": "a minimum", "energy_eV": -0.43, "lengths_Å": {"Si145–Si11": 4.5, "H146–Si15": 1.81, "Si145–H146": 1.56}, "stiff_vibrations_per_cm": [1775, 2241, 2273, 2289], "bonded_neighbours_Å": {"Si11": "Si12 2.34, Si27 2.38, Si23 2.39", "Si15": "H146 1.81, Si31 2.35, Si27 2.35, Si16 2.40", "Si145": "H149 1.47, H148 1.47, H147 1.48, H146 1.56", "H146": "Si145 1.56, Si15 1.81"}, "loewdin_charges_e": {"Si11": -0.16, "Si15": 0.24, "Si145": 0.66, "H146": -0.07, "mean of all atoms": 0.04}, "gap_eV": {"r²SCAN+rVV10": 0.61, "HSE06-D3(BJ)": 0.99}, "dipole_e_Å": -0.06}, {"state": "the saddle", "is": "a saddle", "energy_eV": -0.01, "lengths_Å": {"Si145–Si11": 2.91, "H146–Si15": 1.74, "Si145–H146": 1.68}, "angles_deg": {"H146–Si145–Si11": 74, "Si145–H146–Si15": 164}, "imaginary_wavenumber_per_cm": 228, "stiff_vibrations_per_cm": [1431, 2158, 2199, 2226], "bonded_neighbours_Å": {"Si11": "Si27 2.34, Si12 2.37, Si23 2.40, Si145 2.91", "Si15": "H146 1.74, Si27 2.33, Si31 2.38, Si16 2.43", "Si145": "H147 1.48, H149 1.48, H148 1.49, H146 1.68, Si11 2.91", "H146": "Si145 1.68, Si15 1.74"}, "loewdin_charges_e": {"Si11": -0.09, "Si15": 0.22, "Si145": 0.54, "H146": -0.1, "mean of all atoms": 0.04}, "gap_eV": {"r²SCAN+rVV10": 0.58, "HSE06-D3(BJ)": 0.95}, "dipole_e_Å": -0.21}, {"state": "the path's end", "is": "a minimum", "energy_eV": -2.14, "lengths_Å": {"Si145–Si11": 2.34, "H146–Si15": 1.49, "Si145–H146": 4.03}, "stiff_vibrations_per_cm": [2162, 2185, 2207, 2218], "bonded_neighbours_Å": {"Si11": "Si145 2.34, Si23 2.36, Si27 2.36, Si12 2.39", "Si15": "H146 1.49, Si27 2.36, Si31 2.36, Si16 2.40", "Si145": "H148 1.48, H147 1.49, H149 1.49, Si11 2.34", "H146": "Si15 1.49"}, "loewdin_charges_e": {"Si11": 0.03, "Si15": 0.16, "Si145": 0.42, "H146": -0.04, "mean of all atoms": 0.04}, "moments_muB": {"cell": 0.0, "Si16": -0.56, "Si12": 0.56}, "gap_eV": {"r²SCAN+rVV10": 0.58, "HSE06-D3(BJ)": 0.94}, "dipole_e_Å": -0.19}]}, "structures": {"about": "Positions in Å of the reacting groups and the atoms that hold them, with the vacuum along +z. The slab is periodic in its plane, so two bonded atoms may be printed a cell apart. The minima and saddles are r²SCAN+rVV10's.", "the path's start": "Si11 8.32 7.71 15.24; Si12 10.54 7.70 14.53; Si15 8.63 11.53 14.69; Si16 10.95 11.53 15.32; Si23 7.79 5.87 13.81; Si27 7.82 9.52 13.77; Si31 7.82 13.54 13.78; Si145 6.51 11.52 16.80; H146 8.02 11.52 16.39; H147 6.56 11.50 18.28; H148 5.96 12.78 16.27; H149 5.95 10.29 16.23", "the saddle": "Si11 8.32 7.86 15.11; Si12 10.61 7.74 14.52; Si15 8.57 11.43 14.79; Si16 10.94 11.50 15.32; Si23 7.75 5.90 13.86; Si27 7.82 9.57 13.59; Si31 7.79 13.49 13.89; Si145 7.30 9.51 17.28; H146 8.06 10.56 16.21; H147 7.87 8.49 18.19; H148 7.12 10.70 18.16; H149 5.98 9.17 16.72", "the path's end": "Si11 8.41 7.69 15.00; Si12 10.81 7.67 14.91; Si15 8.36 11.55 14.98; Si16 10.76 11.53 14.94; Si23 7.79 5.80 13.74; Si27 7.79 9.61 13.77; Si31 7.80 13.51 13.80; Si145 7.45 7.59 17.12; H146 7.85 11.53 16.39; H147 7.84 6.32 17.79; H148 7.85 8.74 17.96; H149 5.97 7.60 16.96"}, "notes_on_the_results": {"doubts": ["A further relaxation, which began with an unpaired electron on each lone dangling bond, lowered the path's end by 0.18 eV in r²SCAN+rVV10, and the values use that form. The way to it wasn't calculated, and any other state with two such bonds may be too high by about as much."]}, "run_times": ["relaxations with the learned potential PET-MAD and D3(BJ) (144 atoms): 34 s on 8 vCPUs (AMD EPYC).", "r²SCAN+rVV10 relaxation in our DFT code, with the learned potential PET-MAD choosing the steps, 7 runs (144 to 151 atoms): 44 to 512 s each on 16 vCPUs (AMD EPYC, Intel Xeon).", "r²SCAN+rVV10 single point in our DFT code, with a search for lower electronic states, 9 runs (144 to 149 atoms): 110 to 383 s each on 16 vCPUs (AMD EPYC).", "search for the step's paths with the learned potential PET-MAD and D3(BJ) (149 atoms): 4,230 s on 16 vCPUs (AMD EPYC).", "r²SCAN+rVV10 relaxation of a molecule in our DFT code, with the learned potential PET-MAD choosing the steps (5 atoms): 19 s on 8 vCPUs (AMD EPYC).", "r²SCAN+rVV10 single point of a molecule in our DFT code, with a search for lower electronic states (5 atoms): 20 s on 8 vCPUs (AMD EPYC).", "r²SCAN+rVV10 search for saddles and their ends in our DFT code, with the learned potential PET-MAD choosing the steps (149 atoms): 740 s on 16 vCPUs (AMD EPYC).", "rev-vdW-DF2 single point of a molecule in our DFT code, with a search for lower electronic states (5 atoms): 10 s on 8 vCPUs (AMD EPYC).", "RPBE single point of a molecule in our DFT code, with a search for lower electronic states (5 atoms): 6 s on 8 vCPUs (AMD EPYC).", "HSE06-D3(BJ) single point of a molecule in our DFT code, with a search for lower electronic states (5 atoms): 15 s on 8 vCPUs (AMD EPYC).", "rev-vdW-DF2 single point in our DFT code, with a search for lower electronic states (144 atoms): 54 s on 16 vCPUs (AMD EPYC).", "RPBE single point in our DFT code, with a search for lower electronic states (144 atoms): 43 s on 16 vCPUs (AMD EPYC).", "HSE06-D3(BJ) single point in our DFT code, with a search for lower electronic states (144 atoms): 22 s on one H200.", "rev-vdW-DF2 single points on 3 structures in our DFT code, with a search for lower electronic states (149 atoms): 520 s on 16 vCPUs (Intel Xeon).", "RPBE single points on 3 structures in our DFT code, with a search for lower electronic states (149 atoms): 495 s on 16 vCPUs (Intel Xeon).", "HSE06-D3(BJ) single points on 3 structures in our DFT code, with a search for lower electronic states (149 atoms): 1,639 s on 16 vCPUs (AMD EPYC).", "r²SCAN+rVV10 force constants by finite differences in our DFT code, 4 runs (144 to 149 atoms): 349 to 5,209 s each on 16 vCPUs (AMD EPYC, Intel Xeon).", "r²SCAN+rVV10 force constants by finite differences in our DFT code (5 atoms): 48 s on 8 vCPUs (AMD EPYC)."]}